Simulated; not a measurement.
{"formula": "Na3V(CO3)(PO4)", "space_group": "P2_1/m", "property": "refractive index and optical absorption", "method": {"name": "r²SCAN+U by independent particles, moved to HSE06's gap, without excitons, local fields, phonons or spin–orbit coupling", "program": "dft", "known_error": "We have no test on magnets, and in our tests on 54 other crystals with direct gaps over 1.2 eV, it missed the refractive index measured below the gap by 3% on average."}, "notes": ["In a magnet one shift for all transitions is crude, and those within an ion's own shell, which colour many such crystals, are missing.", "The onsets share the error of HSE06's gap. In our tests on seven magnetic oxides of Ti or V, HSE06's gap was 0.9 to 2.2 eV wider than the measured one.", "The remaining notes are on the crystal's structure and ground state.", "In our tests on oxides, the gap in r²SCAN with a U missed measured ones by 0.5 eV on average, and was about as often too wide as too narrow.", "r²SCAN+U can choose the wrong magnetic order, or give one to a crystal that really has none."], "caution": "The crystal's structure or ground state is in some doubt; see the notes after the results.", "structure": {"cell": {"a": 5.146, "b": 6.713, "c": 8.885, "beta": 91.04}, "sites": [["Na", "2e", 0.2288, 0.25, 0.0827], ["Na", "4f", 0.2529, 0.5069, 0.7297], ["V", "2e", 0.7778, 0.25, 0.655], ["C", "2e", 0.7187, 0.25, 0.9415], ["P", "2e", 0.2896, 0.25, 0.4116], ["O", "2e", 0.1548, 0.25, 0.5642], ["O", "2e", 0.5158, 0.25, 0.853], ["O", "2e", 0.5872, 0.25, 0.4393], ["O", "2e", 0.6976, 0.25, 0.0844], ["O", "2e", 0.9442, 0.25, 0.8795], ["O", "4f", 0.2126, 0.0666, 0.3154]], "relaxed_in": "r²SCAN+U (U = 1 eV on V)", "starting_structure": "a calculated one from the Materials Project"}, "values": {"refractive_index_at_long_wavelengths": 1.6, "electronic_permittivity": 2.55, "refractive_index_at_589_nm": 1.61, "refractive_index_at_589_nm_by_polarisation": {"along b": 1.56, "nearly perpendicular to the bc plane": 1.63, "at 5° from c": 1.65}, "birefringence_at_long_wavelengths": 0.083, "birefringence_at_589_nm": 0.089, "abbe_number": 54, "onset_of_direct_absorption_at_1_per_μm_eV": 4.27, "onset_above_band_gap_eV": 1.06, "onset_of_direct_absorption_at_10_per_μm_eV": 7.78, "direct_absorption_at_589_nm_per_μm": 0, "efficiency_of_an_ideal_solar_cell_0.5_μm_thick_by_direct_absorption_percent": 0.2}, "ground_state": {"method": "r²SCAN+U", "program": "dft", "energy_above_hull_meV_per_atom": 32, "magnetic_order": "antiferromagnetic"}, "notes_on_the_results": {"notes": ["Every transition is moved up by 0.92 eV, which makes the least direct gap 3.22 eV, as in HSE06. That is also its band gap, to within 0.02 eV.", "The transition across r²SCAN+U's least direct gap is forbidden or nearly so: its Kane energy 2|p|²/m is under 0.01 eV. No transition at that point up to 3.0 eV higher has a mean Kane energy of 1 eV.", "Direct absorption that is under 1 per μm, but can still matter in a thick piece, begins at the least direct gap of 3.22 eV.", "Some polarisation reaches 1 per μm at 4.20 eV, and each has done so by 5.47 eV. But they don't all reach it at once until 7.35 eV.", "Up to 10 eV, the mean ε₂, smoothed by 0.1 eV, has peaks of 0.20 at 4.6 eV and 3.7 at 8.9 eV.", "The remaining notes are on the crystal's structure and ground state.", "Learned potentials relaxed some other structures of this formula and put them higher, and DFT didn't calculate them, so one may still be lower."]}, "run_times": {"this_property": ["HSE06 single point with band energies (52 atoms, 18 k-points, bands at 6 k-points, spin-polarised): 1.9 min on 32 vCPUs (Intel Xeon).", "r²SCAN+U single point with independent-particle optics (52 atoms, 72 k-points, 36-point k-mesh for the optics, 341 bands, k·p interpolation between the k-points, spin-polarised): 5.4 min on 16 vCPUs (Intel Xeon).", "r²SCAN+U single point with independent-particle optics (52 atoms, 72 k-points, 1 k-point for the optics, 90 empty bands, spin-polarised): 2.1 min on 16 vCPUs (Intel Xeon).", "Together these used 3.0 vCPU-hours."]}}